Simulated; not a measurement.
{"formula": "LaZn2InAl", "space_group": "I-4m2", "property": "electric field gradients and quadrupole couplings", "method": {"name": "r²SCAN", "program": "dft", "known_error": "In our tests on 74 crystals, 83 quadrupole couplings of various elements lay typically 10% from the measured ones, and within 25% four times in five, though small ones can be far off."}, "notes": ["The gradients are for atoms at rest. Vzz is the tensor's principal value of largest size. A coupling is the size of eQVzz/h, for the isotope's tabulated quadrupole moment Q (Stone, IAEA, INDC(NDS)-0833, 2021).", "Spin–orbit coupling is left out, which can move the gradients at and beside In. In our tests it moved some heavy elements' by next to nothing, and Bi's in Bi₂Se₃ by over half."], "caution": "Some of these results are doubtful; see the notes after them.", "structure": {"cell": {"a": 4.336, "c": 11.247}, "sites": [["La", "2a", 0, 0, 0], ["Zn", "4e", 0, 0, 0.3919], ["In", "2c", 0, 0.5, 0.25], ["Al", "2d", 0, 0.5, 0.75]], "relaxed_in": "r²SCAN", "starting_structure": "a calculated one from the Open Quantum Materials Database"}, "values": {"sites": {"La": {"Vzz_1e21_V_per_m2": 6.13, "asymmetry": 0.0, "isotope": "139La", "quadrupole_coupling_size_MHz": 30.5, "highest_NQR_line_MHz": 6.54}, "Zn": {"Vzz_1e21_V_per_m2": -1.07, "asymmetry": 0.5, "isotope": "67Zn", "quadrupole_coupling_size_MHz": 3.15, "highest_NQR_line_MHz": 0.905}, "In": {"Vzz_1e21_V_per_m2": -9.86, "asymmetry": 0.0, "isotope": "115In", "quadrupole_coupling_size_MHz": 184, "highest_NQR_line_MHz": 30.7}, "Al": {"Vzz_1e21_V_per_m2": -2.15, "asymmetry": 0.0, "Vzz_axis": "along c", "isotope": "27Al", "quadrupole_coupling_size_MHz": 7.63, "highest_NQR_line_MHz": 2.29}}}, "ground_state": {"method": "r²SCAN", "program": "dft", "energy_above_hull_meV_per_atom": 16, "magnetic_order": "none"}, "notes_on_the_results": {"notes": ["By Löwdin's projections, Al's p orbital along the axis of Vzz holds 1.04 electrons, and the two across it 0.78 each on average. These counts move charge from anions to cations, so they compare only between sites with like neighbours, and to about 0.03 electron. In our tests such counts followed large changes of a gradient, but not always those of about 10%.", "At La, Zn and In, a coarser mesh of k-points may change the gradient by up to a quarter, or by 0.04 × 10²¹ V/m² where it is small."]}, "run_times": {"this_property": ["r²SCAN single point with electric field gradients, 2 runs (5 atoms): 14 s (1,728 k-points) and 27 s (4,000 k-points) on 4 vCPUs (AMD EPYC).", "r²SCAN single point (5 atoms, 864 k-points): 17 s on 4 vCPUs (AMD EPYC).", "Together these used 3.9 vCPU-minutes."]}}